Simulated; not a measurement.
{"formula": "Cu3Ag", "space_group": "Pm-3m", "property": "Raman spectrum", "method": {"name": "harmonic modes at Γ, from force constants by perturbation theory in r²SCAN", "program": "The DFT code, with our own scripts for the modes and their symmetries", "known_error": "In our tests on 8 metals, half of 23 measured Raman lines were met within 2.1%, but three were 13 to 15% off."}, "notes": ["The k-points can move a metal's low modes far: in our tests a denser mesh raised one by half in one metal, and made a large imaginary one real in another."], "caution": "The crystal's structure or ground state is in some doubt; see the notes after the results.", "structure": {"cell": {"a": 3.727}, "sites": [["Cu", "3c", 0, 0.5, 0.5], ["Ag", "1a", 0, 0, 0]], "relaxed_in": "r²SCAN", "starting_structure": "an ordered model of a disordered alloy, made by putting other elements into a structure from the Materials Project or the Crystallography Open Database and relaxing it with the learned potential PET-OMat"}, "values": {"lines_allowed_by_symmetry": 0, "strongest_line_cm-1": null, "strongest_line_percent_of_area": null, "strongest_line_efficiency_1e-9_per_cm_per_sr": 0, "total_efficiency_1e-9_per_cm_per_sr": 0, "lines": [], "optical_modes_by_where_symmetry_allows_them": {"infrared": "2T1u", "neither Raman nor infrared": "T2u"}}, "ground_state": {"method": "r²SCAN", "program": "dft", "energy_above_hull_meV_per_atom": 101, "magnetic_order": "none"}, "notes_on_the_results": {"notes": ["There is no first-order Raman line. Weaker scattering by pairs of phonons isn't calculated.", "A separate calculation of its harmonic spectrum, by frozen waves, found no imaginary mode at its own wavevectors.", "The remaining notes are on the crystal's structure and ground state.", "Another structure of this formula, one from OQMD in space group P4/nmm, lies 43 meV per atom below the crystal."]}, "run_times": {"this_property": ["r²SCAN DFPT Γ-point phonons with their ground state (4 atoms, 4,000 k-points): 2.7 min on 16 vCPUs (AMD EPYC)."]}}